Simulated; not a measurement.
{"formula": "MnV2(PO4)3", "space_group": "C2/c", "property": "a calculation that gave no result", "of": {"calculation": "a sum over the Fermi surface"}, "method": {"name": "a sum over the Fermi surface, for the crystal as relaxed in r²SCAN+U (U = 1.7 eV on Mn and 1 eV on V)", "program": "dft"}, "notes": ["The remaining notes are on the crystal's structure and ground state.", "The crystal's structure is within 0.1 Å of space group R-3c.", "r²SCAN+U can choose the wrong magnetic order, or give one to a crystal that really has none.", "With a U, an order of the d orbitals can distort a crystal far more than it really does."], "caution": "The crystal's structure or ground state is in some doubt; see the notes after the results.", "structure": {"cell": {"a": 14.715, "b": 8.558, "c": 8.496, "beta": 125.02}, "sites": [["Mn", "4c", 0.25, 0.25, 0], ["V", "8f", 0.1065, 0.2492, 0.1417], ["P", "4e", 0, 0.5404, 0.25], ["P", "8f", 0.1458, 0.1052, 0.5404], ["O", "8f", 0.035, 0.154, 0.5017], ["O", "8f", 0.0617, 0.4424, 0.1909], ["O", "8f", 0.0882, 0.3522, 0.9144], ["O", "8f", 0.1571, 0.1549, 0.3802], ["O", "8f", 0.161, 0.0736, 0.0565], ["O", "8f", 0.2358, 0.1795, 0.7354]], "relaxed_in": "r²SCAN+U (U = 1.7 eV on Mn and 1 eV on V)", "starting_structure": "a calculated one from the Materials Project"}, "ground_state": {"method": "r²SCAN+U", "program": "dft", "energy_above_hull_meV_per_atom": 4, "magnetic_order": "ferrimagnetic", "kind_of_order_is_decided_in_this_method": false}, "notes_on_the_results": {"notes": ["The sums over the Fermi surface didn't settle. Its pockets are too small for the densest k-meshes that were used.", "The remaining notes are on the crystal's structure and ground state.", "The crystal's relaxation began in space group R-3c with 36 atoms in the primitive cell, and didn't keep that symmetry.", "The magnetic order is undecided, since the lowest states are too close to rank with confidence.", "The ground state's Fermi level lies about 0.6 eV above a gap of about 0.4 eV, with 4 electrons between them for every 36 atoms, and about 0.2 eV below a gap of about 0.5 eV, with 2 holes between them for every 36 atoms.", "The crystal comes out as a metal with its U, which suits insulators: a U favours moments, and an order of charges or orbitals that would open a gap can be missed."]}, "run_times": {"this_calculation": ["r²SCAN+U single point with band energies, 81 runs (36 atoms, 192 k-points, spin-polarised): from 72 s (bands at 57 k-points) to 4.9 min (bands at 365 k-points) on 16 vCPUs, summing to 4.8 h.", "BoltzTraP2, band interpolation and Boltzmann transport, 5 runs (36 atoms, 5 bands): from 2 s (57 irreducible k-points) to 31 s (2,796 irreducible k-points) on 4 vCPUs (Intel Xeon), summing to 42 s.", "BoltzTraP2, band interpolation and Boltzmann transport, 2 runs (36 atoms, 5 bands): 2.3 min (7,952 irreducible k-points) and 16 min (16,422 irreducible k-points) on 32 vCPUs (AMD EPYC).", "Together these used 87 vCPU-hours."]}}